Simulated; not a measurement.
{"formula": "Rb2PdIBr3", "space_group": "Amm2", "property": "refractive index and optical absorption", "method": {"name": "r²SCAN+rVV10 by independent particles, moved to HSE06's gap, without excitons, local fields, phonons or spin–orbit coupling", "program": "dft", "known_error": "In our tests on 54 crystals with direct gaps over 1.2 eV, it missed the refractive index measured below the gap by 3% on average, while Abbe numbers were about a quarter too high, and absorption near the edge was often only half the measured."}, "notes": ["If p, d or f levels of I form a band edge, spin–orbit coupling mixes them, which can brighten a weak or forbidden transition, though not one that parity forbids, and can shrink the spread between polarisations.", "The onsets share the error of HSE06's gap. In our tests on nine compounds of Pd, Pt or Ir without moments, none an oxide, fluoride or chloride, HSE06 missed the measured gap by 0.3 eV on average, either way.", "Coordinates of k are in the reciprocal axes of the conventional cell.", "The remaining notes are on the crystal's structure and ground state.", "In our tests on compounds of Rh, Ir, Pd, Pt or Au with oxygen or a halogen, the gap in r²SCAN+rVV10 was typically 30 to 50% narrower than HSE06's, which may itself be too wide."], "caution": "Some of these results are doubtful; see the notes after them.", "values": {"refractive_index_at_long_wavelengths": 1.86, "electronic_permittivity": 3.46, "refractive_index_at_589_nm": 1.95, "refractive_index_at_589_nm_by_polarisation": {"along a": 1.7, "along b": 2.04, "along c": 2.1}, "birefringence_at_long_wavelengths": 0.302, "birefringence_at_589_nm": 0.401, "abbe_number": null, "onset_of_direct_absorption_at_1_per_μm_eV": 2.96, "onset_above_band_gap_eV": 0.8, "onset_of_direct_absorption_at_10_per_μm_eV": 3.27, "direct_absorption_at_589_nm_per_μm": 0, "efficiency_of_an_ideal_solar_cell_0.5_μm_thick_by_direct_absorption_percent": 4.5}, "structure": {"cell": {"a": 4.529, "b": 11.216, "c": 10.354}, "sites": [["Rb", "4d", 0, 0.2351, 0], ["Pd", "2b", 0.5, 0, 0.2525], ["I", "2b", 0.5, 0, 0.5043], ["Br", "2b", 0.5, 0, 0.0114], ["Br", "4e", 0.5, 0.2193, 0.2517]], "relaxed_in": "r²SCAN+rVV10", "starting_structure": "a calculated one from the Open Quantum Materials Database"}, "ground_state": {"method": "r²SCAN+rVV10", "program": "dft", "energy_above_hull_meV_per_atom": 22, "magnetic_order": "none"}, "notes_on_the_results": {"notes": ["Every transition is moved up by 0.96 eV, which makes the least direct gap 2.16 eV, as in HSE06. That is also its band gap.", "The transition across r²SCAN+rVV10's least direct gap, at the zone-boundary point k = (0, 1, 0), is forbidden or nearly so: its Kane energy 2|p|²/m is under 0.01 eV. The first transition at that point whose mean Kane energy is 1 eV or more lies 1.63 eV higher.", "Direct absorption that is under 1 per μm, but can still matter in a thick piece, begins at the least direct gap of 2.16 eV.", "Some polarisation reaches 1 per μm at 2.83 eV, and at 5.45 eV all of them do, a spread of 2.63 eV. By axis, it is first reached at 5.45 eV along a, 2.83 eV along b and 3.11 eV along c.", "Up to 9 eV, the mean ε₂, smoothed by 0.1 eV, has peaks of 1.4 at 3.3 eV, 3.8 at 3.9 eV, 3.0 at 5.0 eV and 1.3 at 6.3 eV.", "The mean index rises by 0.0929 from 656 to 486 nm, for an Abbe number of 10.3, which doesn't count, since the crystal absorbs at or near those wavelengths.", "Sunlight (AM1.5G) offers 11.3 mA/cm² above the band gap of 2.16 eV, of which a film 500 nm thick on a mirror, with no reflection at its front, absorbs 2.7. With only the radiative loss of a perfect absorber with that gap, a film's efficiency would be 4.5%.", "Spin–orbit coupling, which is left out, narrows the least direct gap by 0.09 eV, and may move the onsets by as much. The absorption at 589 nm could then be much stronger."]}, "run_times": {"this_property": ["HSE06 single point with band energies (7 atoms, 54 k-points, bands at 4 k-points): 12 s on 16 vCPUs (AMD EPYC).", "r²SCAN+rVV10 single point with independent-particle optics (7 atoms, 64 k-points, 87 bands, k·p interpolation between the k-points): 1.7 min on 4 vCPUs (Intel Xeon).", "r²SCAN+rVV10 single point with independent-particle optics (7 atoms, 64 k-points, 1 k-point for the optics, 18 empty bands): 15 s on 4 vCPUs (AMD EPYC).", "Together these used 11 vCPU-minutes."]}}